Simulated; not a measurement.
{"formula": "Ba2CoGe2O7", "space_group": "P-42_1m", "property": "effective masses", "method": {"name": "r²SCAN+U without spin–orbit coupling or phonons, as the bare bands' conductivity masses, averaged over each edge's carriers at 300 K", "program": "The DFT code and BoltzTraP2 26.3.1"}, "notes": ["A carrier's mass is the harmonic mean over directions.", "The distance to the next band is the least at one k-point, among the states within 0.1 eV of the edge.", "The moments are held in their order, which a real crystal may have lost at 300 K. Another order, even of nearly the same energy, can halve or double a heavy mass.", "Values are capped at 50 mₑ. A heavier mass is only rough, and the interpolation's noise can make it far too light.", "These masses can depend strongly on the U, and with the same U two codes differed by a quarter in one of our tests. Real carriers in such a crystal may hop as small polarons, which are left out.", "The remaining notes are on the crystal's structure and ground state.", "In our tests on oxides, the gap in r²SCAN with a U missed measured ones by 0.5 eV on average, and was about as often too wide as too narrow.", "r²SCAN+U can choose the wrong magnetic order, or give one to a crystal that really has none."], "caution": "Some of these results are doubtful; see the notes after them.", "structure": {"cell": {"a": 8.398, "c": 5.564}, "sites": [["Ba", "4e", 0.1653, 0.6653, 0.4923], ["Co", "2a", 0, 0, 0], ["Ge", "4e", 0.3592, 0.8592, 0.0397], ["O", "2c", 0, 0.5, 0.8411], ["O", "4e", 0.3616, 0.8616, 0.7297], ["O", "8f", 0.0795, 0.1843, 0.8123]], "relaxed_in": "r²SCAN+U (U = 2.3 eV on Co)", "starting_structure": "a measured one from the Crystallography Open Database"}, "values": {"electron_mass_mₑ": 0.44, "electron_masses_by_direction_mₑ": {"in the ab plane": 0.44, "along c": 0.45}, "electron_density_of_states_mass_mₑ": 0.43, "effective_density_of_conduction_states_at_300_K_per_cm3": 7.2e+18, "conduction_bottom_at": "Γ", "distance_to_the_next_conduction_band_of_its_spin_eV": 1.11, "hole_mass_mₑ": 24, "hole_masses_by_direction_mₑ": {"in the ab plane": 17, "along c": "over 50"}, "hole_density_of_states_mass_mₑ": 15, "effective_density_of_valence_states_at_300_K_per_cm3": 1.4e+21, "valence_top_at": "M", "distance_to_the_next_valence_band_of_its_spin_eV": 0.38}, "ground_state": {"method": "r²SCAN+U", "program": "dft", "energy_above_hull_meV_per_atom": 0, "magnetic_order": "antiferromagnetic"}, "notes_on_the_results": {"notes": ["Holes, whose edge lies at M: 16.7 mₑ in the ab plane and 180 along c, with a harmonic mean of 24.0. Their density-of-states mass, with all bands and valleys, is 14.7 mₑ. At the edge's own wavevector, the next band of its spin lies 0.47 eV lower. Among the states within 0.1 eV of the edge, that vertical distance falls to about 0.38 eV."], "on_the_method": {"known_error": "We have no test on magnets or on bands as narrow as its holes', whose masses depend strongly on the functional and the U, and whose real carriers often hop as small polarons."}}, "run_times": {"this_property": ["r²SCAN+U single point with band energies, 7 runs (24 atoms, 175 k-points, spin-polarised): from 34 s (bands at 1 k-point) to 2.6 min (bands at 320 k-points) on 16 vCPUs, summing to 9.8 min.", "BoltzTraP2, band interpolation and Boltzmann transport (24 atoms, 6 bands, 199 irreducible k-points): 6 s on 4 vCPUs (AMD EPYC).", "Together these used 2.6 vCPU-hours."]}}